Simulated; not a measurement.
{"film": "amorphous In–Ga oxide (In:Ga = 1:2)", "defect": "an oxygen vacancy", "method": "Plane-wave PAW DFT in VASP 6.6.1, with the potentials In_d, Ga_d_GW, Zn, O and H, at 450 eV, in a periodic amorphous cell of about 72 metal atoms, made self-consistent at the one k-point (¼, ¼, ¼). Each run begins with a rough one in PBEsol, which in a charged cell gives a BRMIX warning, as it starts from neutral atoms. Every run is a single point at a structure that r²SCAN relaxed in our DFT code, in a cell that a learned potential had quenched. A defect's structure is a minimum from a search about one site. It needn't be the lowest there, nor its charge the stable one. The cell has one defect for about 100 O, and a uniform background cancels any charge. Its O are matched to the perfect film's by the least movement, which also names any vacant site, and a distance from the defect is from the nearest of that site and its H. The O K edge is the absorption of X-rays by one O's 1s electron, in the dipole approximation, as the mean of three polarisations. The cell is made self-consistent, without spin, with a whole 1s electron or half of one taken from that O and from the cell, in the meta-GGA r²SCAN or LAK. With that density held, the empty levels are found at four special k-points. A line's energy is its level, plus the cost in total energy of the whole hole in the same functional, plus one constant for each method, which puts crystalline ZnO's highest peak at 537.6 eV, the median of seven published spectra, which span 1.1 eV. Lines are Gaussians, 1 eV wide at half height, and there are no vibrations or excitations of a second electron. Everything is for 528 to 548 eV. The edge is where the cross-section first reaches 0.25 Mb, the mean energy is weighted by it, and a peak is a maximum that stands out by 3% of the highest. An initial-state shift is the depth of r²SCAN's 1s level with no hole, less the mean in the perfect cell. For that, the levels of the half of the atoms that lie furthest from the defect are aligned with the perfect cell's. The O is the hydroxyl's, or at a vacancy the one within 4 Å whose level the vacancy changes most, up or down. It's compared with the O at the same site of the perfect film. A film's spectrum would be the mean over all its O. In, Ga and Zn count as bonded to O within 2.65, 2.35 and 2.5 Å, and to H within 2.45, 2.2 and 2.25, and H to O within 1.3.", "film's_making": "The film is modelled by 8 cubic, periodic and stoichiometric cells of 180 atoms, with no surface and no hydrogen of their own. A learned potential cooled each from a melt, at 10 K/ps from 1,900 to 700 K, at no pressure. r²SCAN relaxed the cells to zero pressure, though a cube keeps a shear stress of about 1 GPa, and aged them: it put a vacancy (neutral, and +2) or a proton at each O, or a hydride beside each metal atom, relaxed, undid that and relaxed again, and kept any form that was over 0.04 eV lower with no O–O or metal–metal bond. A wider search can still find lower ones. A sputtered or ALD film isn't made so, and its structure may differ.", "known_errors": "At three sites in r²SCAN with a whole hole, a 3×3×3 mesh in place of the four k-points changed the cross-section by 1% on average, and moved the edge and peaks by at most 0.1 eV, though a faint peak can come or go. No larger cell was tried, and no second code has repeated a spectrum.", "lab_check": "Six measured peaks of crystalline β-Ga₂O₃, In₂O₃ and Mg(OH)₂ were compared with our nearest ones. On the scale that we had fixed beforehand, from the highest peaks of ZnO and MgO, r²SCAN's with a whole hole were 1.0 eV off on average, or 30% of the peaks' spacing, which misses our bar of 15%. That matched different peaks of MgO, so after seeing the spectra we set the scale here on ZnO alone. On it the miss is 0.5 eV (15%) with a whole hole in either functional, which is no fresh test. Half a hole does as well on the oxides, but gives no separate first peak in the hydroxide. The heights weren't checked, and we found no measured spectrum of a film like these or of a defect.", "series": "O K edges: oxygen vacancies in amorphous In–Ga oxide (In:Ga = 1:2)", "cell": {"name": "cell 6, site 135", "atoms_with_no_defect": "In24 Ga48 O108", "side_Å": 13.07, "film's_density_g/cm³": 5.82}, "charge": "0", "metals_about_the_vacant_site_in_the_perfect_film": "Ga3", "atoms_within_4_Å_of_the_defect_or_described_below,_by_their_numbers_in_this_cell,_xyz_in_Å": "the vacant site: 0.00 0.00 0.00; Ga 31: 0.44 -0.36 1.42; In 5: 1.57 1.51 -0.29; O 108: -1.08 -1.59 1.40; O 171: -1.41 1.60 1.19; O 157: -0.99 -0.79 -2.34; Ga 69: 0.54 -1.84 -2.03; O 130: 0.54 -2.80 -0.43; O 150: 2.04 -0.77 -1.92; Ga 54: -2.61 1.32 -0.11; O 123: 0.00 2.81 -0.90; O 105: 1.97 -1.15 2.20; O 98: -0.30 0.21 3.20; Ga 27: -1.35 -3.12 0.41; O 113: -3.39 -0.32 -0.52; O 142: 1.26 2.87 1.46; Ga 57: -2.67 -1.42 -1.85; O 129: -2.64 2.09 -1.81; Ga 30: 3.54 -0.64 1.34; O 72: 3.65 1.08 0.62; Ga 41: -1.28 1.97 3.06; Ga 50: -0.98 2.91 -2.37; O 95: 2.30 2.11 -2.32; In 13: -2.02 -1.03 3.18; In 16: -0.70 3.77 0.88", "O": "atom 123", "is": "the most changed O within 4 Å", "neighbours_(and_how_many_O_each_metal_has)": "Ga at 1.77 Å (4 O), In at 2.13 Å (4 O), In at 2.14 Å (6 O)", "from_the_defect_Å": 2.95, "in_the_perfect_film": "Ga at 1.82 Å (4 O), In at 2.17 Å (5 O), Ga at 2.17 Å (5 O), In at 2.29 Å (6 O)", "moved_from_there_Å": 0.3, "initial-state_shift_in_r²SCAN_eV": -0.7, "of_which_the_change_from_the_perfect_film_eV": -0.65, "absorption_in_the_perfect_film": {"cross-section_in_Mb_at_every_0.5_eV_from_528_eV": {"r²SCAN, whole hole": "0.00 0.00 0.00 0.00 0.00 0.00 0.02 0.08 0.19 0.39 0.66 0.99 1.15 0.98 0.65 0.49 0.48 0.58 0.73 0.87 0.93 0.88 0.86 0.85 0.78 0.73 0.67 0.56 0.47 0.39 0.32 0.28 0.26 0.27 0.29 0.29 0.28 0.27 0.29 0.32 0.35", "r²SCAN, half a hole": "0.00 0.00 0.00 0.00 0.00 0.02 0.06 0.13 0.23 0.37 0.57 0.79 1.00 1.06 0.91 0.69 0.53 0.50 0.66 0.91 1.04 1.06 1.05 1.03 1.00 1.01 0.94 0.79 0.63 0.51 0.43 0.37 0.34 0.34 0.35 0.33 0.31 0.32 0.34 0.37 0.40", "LAK, whole hole": "0.00 0.00 0.00 0.00 0.00 0.01 0.03 0.09 0.21 0.41 0.68 0.98 1.11 0.93 0.62 0.47 0.47 0.57 0.72 0.84 0.89 0.82 0.80 0.81 0.75 0.71 0.66 0.55 0.46 0.38 0.31 0.27 0.26 0.27 0.29 0.30 0.28 0.28 0.29 0.32 0.35"}, "peaks_in_eV_(and_Mb)": {"r²SCAN, whole hole": "534.0 (1.15), 538.0 (0.93)", "r²SCAN, half a hole": "534.3 (1.07), 538.4 (1.06)", "LAK, whole hole": "533.9 (1.11), 537.9 (0.89)"}, "edge_eV": {"r²SCAN, whole hole": 532.17, "r²SCAN, half a hole": 532.07, "LAK, whole hole": 532.12}, "mean_energy_eV": {"r²SCAN, whole hole": 538.56, "r²SCAN, half a hole": 538.89, "LAK, whole hole": 538.57}}, "absorption_with_the_defect": {"cross-section_in_Mb_at_every_0.5_eV_from_528_eV": {"r²SCAN, whole hole": "0.00 0.00 0.00 0.00 0.00 0.02 0.06 0.13 0.27 0.43 0.63 0.88 0.95 0.81 0.72 0.70 0.61 0.56 0.67 0.83 0.87 0.85 0.78 0.69 0.62 0.58 0.56 0.50 0.41 0.35 0.32 0.32 0.34 0.35 0.34 0.34 0.34 0.35 0.36 0.37 0.41", "r²SCAN, half a hole": "0.00 0.00 0.00 0.01 0.02 0.05 0.10 0.19 0.31 0.42 0.55 0.70 0.77 0.84 0.91 0.82 0.63 0.59 0.74 0.94 1.02 0.99 0.95 0.91 0.85 0.79 0.74 0.62 0.52 0.45 0.42 0.43 0.43 0.41 0.40 0.38 0.39 0.39 0.40 0.44 0.48", "LAK, whole hole": "0.00 0.00 0.00 0.00 0.01 0.03 0.07 0.15 0.28 0.43 0.63 0.88 0.93 0.78 0.71 0.68 0.58 0.54 0.65 0.81 0.83 0.80 0.74 0.66 0.60 0.57 0.55 0.49 0.40 0.34 0.32 0.32 0.34 0.35 0.34 0.34 0.33 0.34 0.36 0.38 0.42"}, "peaks_in_eV_(and_Mb)": {"r²SCAN, whole hole": "533.8 (0.97), 537.9 (0.88)", "r²SCAN, half a hole": "535.0 (0.91), 538.0 (1.03)", "LAK, whole hole": "533.8 (0.95), 537.8 (0.84)"}, "edge_eV": {"r²SCAN, whole hole": 531.94, "r²SCAN, half a hole": 531.76, "LAK, whole hole": 531.91}, "mean_energy_eV": {"r²SCAN, whole hole": 538.7, "r²SCAN, half a hole": 538.98, "LAK, whole hole": 538.7}}, "change_from_the_perfect_film_eV": {"edge": {"r²SCAN, whole hole": -0.23, "r²SCAN, half a hole": -0.31, "LAK, whole hole": -0.21}, "mean energy": {"r²SCAN, whole hole": 0.14, "r²SCAN, half a hole": 0.09, "LAK, whole hole": 0.13}}, "run_times": ["r²SCAN ground state, with core levels and field gradients, in VASP, 2 runs (179 to 180 atoms): 705 to 742 s each on 16 vCPUs (AMD EPYC, Intel Xeon).", "r²SCAN single point with a core hole, and its absorption at that density, in VASP, 2 runs (179 to 180 atoms): 2,078 to 2,309 s each on 16 vCPUs (AMD EPYC, Intel Xeon).", "r²SCAN single point with half a core hole, and its absorption at that density, in VASP, 2 runs (179 to 180 atoms): 1,993 to 2,510 s each on 16 vCPUs (AMD EPYC, Intel Xeon).", "LAK single point with a core hole, and its absorption at that density, in VASP, 2 runs (179 to 180 atoms): 2,932 to 3,129 s each on 16 vCPUs (AMD EPYC).", "LAK ground state, with core levels and field gradients, in VASP, 2 runs (179 to 180 atoms): 680 to 842 s each on 16 vCPUs (AMD EPYC, Intel Xeon)."]}